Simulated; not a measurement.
{"series": "Knocking atoms off bare TiN(100), then modified (N replaced by 3 F: 1 in the cell, or 1.4 per nm²), along the normal", "what_changes": "the kicked atoms", "about": "These values are gathered from the members' own records, and the series may have further members that aren't given here. A pair of members is compared in the methods that have both. The methods disagree on it if two put it in opposite orders, each by more than any stated margin, and it's otherwise too close to tell if one is within that margin. Signs are counted likewise. A percentage is null where the mean size is within the margin. Agreement between methods doesn't show that they're right.", "quantities": [{"quantity": "the least kick that takes it off, in eV", "methods_and_checks": ["Molecular dynamics in r²SCAN in VASP, on few k-points, with each threshold found to within 3%. Where surfaces are compared, each has one site, chosen for its few bonds to the host, and beside a foreign atom if any is. It needn't be the easiest site. A group's atoms all get the same velocity, and the threshold for a recoil of just one of them could be quite different. A sample was searched again in other functionals. Three thresholds in r²SCAN were checked against electron-beam damage. A threshold's largest part is the energy to free an atom, which was checked by 24 elements' cohesive energies, without zero-point or spin–orbit terms. In r²SCAN those are a mean of 0.36 eV (6%) off, and the differences between elements 0.51 eV (25%), of which 94% have the right sign. The three thresholds meet the marks that were set beforehand, and those differences miss theirs, of 20%. Neither check has a surface of this sort, so it's unchecked."], "members": [{"member": "F from atom 63, with 1 bond to Ti", "note": "Its own record lists doubts.", "r²SCAN": 6.23}, {"member": "F from atom 64, with 5 bonds to Ti", "note": "Its own record lists doubts.", "r²SCAN": 9.85}, {"member": "Ti from atom 49, with 5 bonds to F and N", "r²SCAN": 8.99}, {"member": "TiF from atom 48, with 5 bonds to F and N", "r²SCAN": 8.18}, {"member": "TiF from atom 49, with 8 bonds to N and Ti", "r²SCAN": 11.2}, {"member": "TiF₂ from atom 48, with 8 bonds to N and Ti", "note": "After a weaker kick it comes back while moving fast sideways, and might then bounce off.", "r²SCAN": 8.92}]}, {"quantity": "the frozen removal energy, in eV", "methods_and_checks": ["In VASP, on few k-points. The energy to take the kicked atoms far away with every atom frozen, theirs and the slab's, as single points on the r²SCAN structure. The slab and the free atoms are each neutral, and each the lowest that a few starting spins led to. The other methods start from r²SCAN's electronic states, and only rVV10 has long-range dispersion. Nothing relaxes, so it's more than a desorption energy. It can't be measured."], "members": [{"member": "F from atom 63, with 1 bond to Ti", "note": "Its own record lists doubts.", "r²SCAN": 6.11, "r²SCAN+rVV10": 6.16, "PBEsol": 6.25, "RPBE": 5.73}, {"member": "F from atom 64, with 5 bonds to Ti", "note": "Its own record lists doubts.", "r²SCAN": 5.84, "r²SCAN+rVV10": 5.95, "PBEsol": 5.93, "RPBE": 5.1}, {"member": "Ti from atom 49, with 5 bonds to F and N", "r²SCAN": 8.38, "r²SCAN+rVV10": 8.68, "PBEsol": 9.84, "RPBE": 7.91}, {"member": "TiF from atom 48, with 5 bonds to F and N", "r²SCAN": 7.15, "r²SCAN+rVV10": 7.5, "PBEsol": 8.17, "RPBE": 6.38}, {"member": "TiF from atom 49, with 8 bonds to N and Ti", "r²SCAN": 9.44, "r²SCAN+rVV10": 9.85, "PBEsol": 10.5, "RPBE": 8.11}, {"member": "TiF₂ from atom 48, with 8 bonds to N and Ti", "r²SCAN": 9.13, "r²SCAN+rVV10": 9.56, "PBEsol": 9.7, "RPBE": 7.5}], "agreement": {"margin": 0.1, "all methods": {"on_each_member's_sign": {"agree": 6, "disagree": 0}, "on_each_pair's_order": {"agree": 14, "disagree": 1}}, "r²SCAN+rVV10 against r²SCAN": {"on_each_member's_sign": {"agree": 6, "disagree": 0}, "on_each_pair's_order": {"agree": 15, "disagree": 0}, "mean_difference": 0.275, "mean_absolute_difference_as_percent_of_the_mean_size": 3.6, "mean_absolute_difference_in_changes_between_members_as_percent_of_their_mean_size": 10.1}, "PBEsol against r²SCAN": {"on_each_member's_sign": {"agree": 6, "disagree": 0}, "on_each_pair's_order": {"agree": 14, "disagree": 1}, "mean_difference": 0.723, "mean_absolute_difference_as_percent_of_the_mean_size": 9.4, "mean_absolute_difference_in_changes_between_members_as_percent_of_their_mean_size": 35.6}, "RPBE against r²SCAN": {"on_each_member's_sign": {"agree": 6, "disagree": 0}, "on_each_pair's_order": {"agree": 14, "disagree": 1}, "mean_difference": -0.887, "mean_absolute_difference_as_percent_of_the_mean_size": 11.6, "mean_absolute_difference_in_changes_between_members_as_percent_of_their_mean_size": 31.3}}}]}